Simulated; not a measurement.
{"formula": "Y5InSi2", "space_group": "I4/mcm", "property": "plasma frequency and Fermi velocity", "method": {"name": "r²SCAN", "program": "The DFT code and BoltzTraP2 26.3.1", "known_error": "In our tests on 28 metals, its plasma frequencies missed the measured ones by 13% in the median and were mostly too high, most of all in the magnets Fe and FeSn, at 1.7 and 2.6 times the measured."}, "notes": ["BoltzTraP2 interpolated the bands from 192 irreducible k-points. The sums over the Fermi surface are at 300 K, without spin–orbit coupling. The plasma frequency is Drude's, unscreened. All electrons are taken to have one mean free path λ, which isn't calculated. Correlations that make electrons heavier are left out.", "These are the figures of the magnetic order that is given, and can change much with that order."], "structure": {"cell": {"a": 7.782, "c": 13.851}, "sites": [["Y", "4c", 0, 0, 0], ["Y", "16l", 0.1624, 0.6624, 0.1386], ["In", "4a", 0, 0, 0.25], ["Si", "8h", 0.3617, 0.8617, 0]], "relaxed_in": "r²SCAN", "starting_structure": "a calculated one from the Alexandria database"}, "values": {"plasma_frequency_eV": 1.6, "rms_fermi_velocity_1e5_m_per_s": 2.24, "resistivity_times_mean_free_path_1e-16_ohm_m2": 47.2, "lowest_plasma_frequency_eV": 1.12, "highest_plasma_frequency_eV": 1.8, "resistivity_times_mean_free_path_along_best_axis_1e-16_ohm_m2": 38.4, "resistivity_times_mean_free_path_along_worst_axis_1e-16_ohm_m2": 87.0}, "ground_state": {"method": "r²SCAN", "program": "dft", "energy_above_hull_meV_per_atom": 0, "magnetic_order": "antiferromagnetic"}, "notes_on_the_results": {"notes": ["The plasma frequency is 1.80 eV in the ab plane and 1.12 along c, with a root mean square of 1.60. On their own k-mesh, these sums have 0.51 states per eV and atom at the Fermi level.", "The resistivity times λ is 38.4 × 10⁻¹⁶ Ω m² in the ab plane and 87.0 along c, with a harmonic mean of 47.2.", "The remaining notes are on the crystal's structure and ground state.", "Each spin is spread over several atoms or lies between them. The spin density's absolute value adds up to 1.20 μB per formula unit, and the moments within atomic spheres, without their signs, to 0.33. The state that counts as parallel spins has a net moment of 0.89 μB per formula unit. DFT often gives a metal weak moments that the real one lacks, so this one's may not be real.", "Another opposed order of its spins, which wasn't relaxed, may lie as low, and would have somewhat different moments and bands."]}, "run_times": {"this_property": ["r²SCAN single point with band energies (32 atoms, 128 k-points, bands at 18 k-points, spin-polarised): 12 min on 4 vCPUs (Intel Xeon).", "r²SCAN single point with band energies, 6 runs (32 atoms, 128 k-points, spin-polarised): from 2.5 min (bands at 84 k-points) to 11 min (bands at 320 k-points) on 16 vCPUs (Intel Xeon), summing to 44 min.", "BoltzTraP2, band interpolation and Boltzmann transport, 4 runs (32 atoms, 34 bands): from 5 s (18 irreducible k-points) to 6 s (192 irreducible k-points) on 4 vCPUs (AMD EPYC), summing to 22 s.", "Together these used 13 vCPU-hours."]}}